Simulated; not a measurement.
{"formula": "Li2ZrF6", "space_group": "P-31m", "property": "the optical frequencies, with the atoms that move in each", "method": {"name": "lattice dynamics at Γ, starting from the crystal as relaxed in LAK", "program": "VASP 6.6.1", "run_in": "LAK", "as_run": ["VASP calculated the vibrations at Γ from displacements in LAK, for the relaxed crystal."], "in_general": "The harmonic frequencies at the zone centre of the primitive cell are calculated in the ground state's own method and magnetic order, for a metal or an insulator. They leave out the longitudinal shift, anharmonicity and the rest of the zone, so they can't show that a crystal is stable. Against 15 or more crystals' measurements, r²SCAN's and HSE06's highest frequency was typically 2 or 3% off, more if soft. Our DFT code gives the force constants, or VASP the forces on displaced atoms, from which our own scripts take them. The scripts impose the crystal's symmetry and the acoustic sum rule, and find the modes."}, "notes": ["VASP calculated the vibrations at Γ from displacements in LAK, for the relaxed crystal."], "values": {"lowest_optical_vibration_at_Γ_in_cm⁻¹": 166, "highest_vibration_at_Γ_without_the_longitudinal_shift_in_cm⁻¹": 575}, "structure": {"cell": {"a": 4.938, "c": 4.65}, "sites": [["Li", "2c", "1/3", "2/3", 0], ["Zr", "1b", 0, 0, 0.5], ["F", "6k", 0.3332, 0, 0.2416]], "relaxed_in": "LAK", "starting_structure": "a measured one from the Crystallography Open Database"}, "notes_on_the_results": {"notes": ["Optical vibrations at Γ in cm⁻¹, each with the element that has the largest share of its kinetic energy: 166 (69% F), 169 (×2, 100% F), 173 (×2, 76% F), 222 (88% F), 245 (×2, 89% F), 255 (×2, 100% F), 284 (100% F), 297 (100% F), 305 (88% Li), 343 (×2, 88% Li), 354 (73% Li), 412 (×2, 91% Li), 445 (×2, 72% F), 476 (×2, 91% F), 491 (52% F), 575 (100% F). In a polar crystal these are the transverse frequencies.", "Each element's frequency in cm⁻¹, if one of its atoms moved in every primitive cell, all in step, with the other atoms held, as a root mean square over sites and directions: Li 364, Zr 259 and F 319. The root mean square of all the frequencies at Γ, with the three acoustic ones as zero, is 324 cm⁻¹."]}, "run_times": {"this_calculation": ["VASP, LAK forces in one displaced cell for Γ phonons, 8 runs (9 atoms, 5×5×5 k-mesh): 48 to 93 s each on 16 vCPUs, summing to 10 min."]}}